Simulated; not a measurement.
{"formula": "Li3Cu3Ta2S8", "space_group": "I222", "property": "band gap", "method": {"name": "HSE06, without phonons or spin–orbit coupling, but for the values that name the coupling", "program": "dft", "known_error": "In our tests on nine compounds of Cu with an early transition metal, HSE06 was usually too wide, by 0.3 eV on average, and in two such oxides of Ag it was within 0.25."}, "notes": ["HSE06's band edges were sought on its k-mesh, at points where the ground state's bands lie at or near their edges, and where its own levels pointed to a narrower gap. So a place that symmetry doesn't fix is usually taken from those bands, and is only rough.", "The change that spin–orbit coupling makes to the gap is from HSE06 made self-consistent with it.", "Coordinates of k are in the reciprocal axes of the conventional cell."], "structure": {"cell": {"a": 5.611, "b": 5.789, "c": 21.663}, "sites": [["Li", "2a", 0, 0, 0], ["Li", "4i", 0, 0, 0.2411], ["Cu", "2d", 0, 0.5, 0], ["Cu", "4i", 0, 0, 0.3796], ["Ta", "4j", 0, 0.5, 0.1278], ["S", "8k", 0.2349, 0.2751, 0.935], ["S", "8k", 0.2438, 0.2238, 0.6843]], "relaxed_in": "r²SCAN", "starting_structure": "a calculated one from the Open Quantum Materials Database"}, "values": {"band_gap_eV": 3.16, "gap_type": "indirect", "valence_top_at": "zone-boundary point k = (0.5, 0.5, 0)", "conduction_bottom_at": "near k = (0.44, 0, 1)", "least_direct_gap_eV": 3.19, "least_direct_gap_at": "near k = (0.46, 0, 1)", "band_gap_with_spin_orbit_eV": 3.13, "least_direct_gap_with_spin_orbit_eV": 3.17}, "ground_state": {"method": "r²SCAN", "program": "dft", "energy_above_hull_meV_per_atom": 35, "band_gap_eV": 2.34, "band_gap_with_spin_orbit_eV": 2.31, "magnetic_order": "none"}, "notes_on_the_results": {"notes": ["The remaining notes are on the crystal's structure and ground state.", "The crystal's relaxation began in space group C2 with 16 atoms in the primitive cell, and ended within 0.03 Å of the higher symmetry of space group I222."]}, "run_times": {"this_property": ["HSE06 single point with band energies, 2 runs (16 atoms): 16 s (9 k-points, bands at 3 k-points) and 42 s (30 k-points, bands at 6 k-points) on 16 vCPUs (Intel Xeon).", "HSE06+SOC single point with band energies (16 atoms, 9 k-points, bands at 3 k-points): 2.8 min on 16 vCPUs (Intel Xeon).", "Together these used 60 vCPU-minutes."]}}